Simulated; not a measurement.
{"series": "Wet etching by H₃PO₄, with 3 further water molecules: [M(OH)₃–NH₂]⁻", "what_changes": "the element M", "about": "These values are gathered from the members' own records, and the series may have further members that aren't given here. A pair of members is compared in the methods that have both. The methods disagree on it if two put it in opposite orders, each by more than any stated margin, and it's otherwise too close to tell if one is within that margin. Signs are counted likewise. A percentage is null where the mean size is within the margin. Agreement between methods doesn't show that they're right.", "quantities": [{"quantity": "the free-energy barrier at 25 °C, in kJ/mol, as the largest rise from the separate reactants, their complex or an intermediate", "methods_and_checks": ["Each cluster is a free molecule, whose name gives the bond that breaks after a dash, or as atoms 1 and 2 of its SMILES, and one step's rate isn't a film's etch rate. The functionals' values are def2-TZVPD single points by PySCF 2.15.1, in SMD water unless another continuum is named, on B3LYP-D4's structures, which a learned potential proposed, and with B3LYP-D4's vibrations. Any CCSD(T) is Psi4 1.11's DLPNO, with MP2's correction to the basis limit and ωB97M-V's solvation. The separate reactants are the cluster alone, and the etchant with its waters, each at 1 mol/L but for water, which is pure. Every method's barrier is along the path whose top is the lowest found by ωB97M-V, though it may start from a minimum beside that path, and every method's highest free energy is on that same path, which needn't be the lowest by the other methods. These calculations missed their check against measurements. ωB97M-V's barriers are 13 kJ/mol (17%) off on average for molecules in water, and order 49 of 53 clearly different pairs rightly, but its differences are about as far off as the measured ones are large. Against films' etch rates it's 27 kJ/mol (30%) off for Si, Ge and their compounds, and 44 (54%) too low for metals' oxides. It orders only 24 of 35 clear pairs of films rightly, and wrongly makes nitride faster than silica in dilute HF, and Ge slower than Si in H₂O₂.", "A metal starts with at most four neighbours here, fewer than it has in many solids, and so may react far more easily than its film. Its levels include its uptake of water, which is taken to be fast, so they aren't like for like with a nonmetal's. It can take up only the case's own few waters, which it shares with any second metal, so it may still have too few."], "members": [{"member": "[Al(OH)₃–NH₂]⁻", "note": "Binding first.", "ωB97M-V": 22.0, "PBE0-D3(BJ)": 22.6, "r²SCAN-D4": 24.0, "LC-ωPBE-D3(BJ)": 25.3}, {"member": "[Ga(OH)₃–NH₂]⁻", "note": "Binding first.", "ωB97M-V": 30.6, "PBE0-D3(BJ)": 34.9, "r²SCAN-D4": 28.8, "LC-ωPBE-D3(BJ)": 34.3, "ωB97M-V in C-PCM": 17.6}, {"member": "[In(OH)₃–NH₂]⁻", "note": "Binding first.", "ωB97M-V": 50.2, "PBE0-D3(BJ)": 51.0, "r²SCAN-D4": 52.6, "LC-ωPBE-D3(BJ)": 51.5, "ωB97M-V in C-PCM": 49.3}]}, {"quantity": "the path's highest free energy above the separate reactants at 25 °C, in kJ/mol", "methods_and_checks": ["Each cluster is a free molecule, whose name gives the bond that breaks after a dash, or as atoms 1 and 2 of its SMILES, and one step's rate isn't a film's etch rate. The functionals' values are def2-TZVPD single points by PySCF 2.15.1, in SMD water unless another continuum is named, on B3LYP-D4's structures, which a learned potential proposed, and with B3LYP-D4's vibrations. Any CCSD(T) is Psi4 1.11's DLPNO, with MP2's correction to the basis limit and ωB97M-V's solvation. The separate reactants are the cluster alone, and the etchant with its waters, each at 1 mol/L but for water, which is pure. Every method's barrier is along the path whose top is the lowest found by ωB97M-V, though it may start from a minimum beside that path, and every method's highest free energy is on that same path, which needn't be the lowest by the other methods. These calculations missed their check against measurements. ωB97M-V's barriers are 13 kJ/mol (17%) off on average for molecules in water, and order 49 of 53 clearly different pairs rightly, but its differences are about as far off as the measured ones are large. Against films' etch rates it's 27 kJ/mol (30%) off for Si, Ge and their compounds, and 44 (54%) too low for metals' oxides. It orders only 24 of 35 clear pairs of films rightly, and wrongly makes nitride faster than silica in dilute HF, and Ge slower than Si in H₂O₂.", "A metal starts with at most four neighbours here, fewer than it has in many solids, and so may react far more easily than its film. Its levels include its uptake of water, which is taken to be fast, so they aren't like for like with a nonmetal's. It can take up only the case's own few waters, which it shares with any second metal, so it may still have too few."], "members": [{"member": "[Al(OH)₃–NH₂]⁻", "ωB97M-V": -82.1, "PBE0-D3(BJ)": -86.9, "r²SCAN-D4": -92.5, "LC-ωPBE-D3(BJ)": -85.0, "ωB97M-V in C-PCM": -87.1}, {"member": "[Ga(OH)₃–NH₂]⁻", "ωB97M-V": -70.5, "PBE0-D3(BJ)": -74.9, "r²SCAN-D4": -81.8, "LC-ωPBE-D3(BJ)": -70.1, "ωB97M-V in C-PCM": -80.6}, {"member": "[In(OH)₃–NH₂]⁻", "ωB97M-V": -90.6, "PBE0-D3(BJ)": -89.3, "r²SCAN-D4": -102.7, "LC-ωPBE-D3(BJ)": -91.0, "ωB97M-V in C-PCM": -93.1}], "agreement": {"margin": 4.0, "all methods": {"on_each_member's_sign": {"agree": 3, "disagree": 0}, "on_each_pair's_order": {"agree": 2, "disagree": 0, "too_close_to_tell": 1}}, "PBE0-D3(BJ) against ωB97M-V": {"on_each_member's_sign": {"agree": 3, "disagree": 0}, "on_each_pair's_order": {"agree": 2, "disagree": 0, "too_close_to_tell": 1}, "mean_difference": -2.63, "mean_absolute_difference_as_percent_of_the_mean_size": 4.3, "mean_absolute_difference_in_changes_between_members_as_percent_of_their_mean_size": 30.3}, "r²SCAN-D4 against ωB97M-V": {"on_each_member's_sign": {"agree": 3, "disagree": 0}, "on_each_pair's_order": {"agree": 3, "disagree": 0}, "mean_difference": -11.3, "mean_absolute_difference_in_changes_between_members_as_percent_of_their_mean_size": 8.5}, "LC-ωPBE-D3(BJ) against ωB97M-V": {"on_each_member's_sign": {"agree": 3, "disagree": 0}, "on_each_pair's_order": {"agree": 3, "disagree": 0}, "mean_difference": -0.967, "mean_absolute_difference_as_percent_of_the_mean_size": 1.5, "mean_absolute_difference_in_changes_between_members_as_percent_of_their_mean_size": 16.4}, "ωB97M-V in C-PCM against ωB97M-V": {"on_each_member's_sign": {"agree": 3, "disagree": 0}, "on_each_pair's_order": {"agree": 3, "disagree": 0}, "mean_difference": -5.87, "mean_absolute_difference_as_percent_of_the_mean_size": 7.2, "mean_absolute_difference_in_changes_between_members_as_percent_of_their_mean_size": 37.8}}}, {"quantity": "the free energy of the whole reaction with the neutral reagent, between separate molecules with no explicit water at 25 °C, in kJ/mol", "methods_and_checks": ["Each cluster is a free molecule, whose name gives the bond that breaks after a dash, or as atoms 1 and 2 of its SMILES, and one step's rate isn't a film's etch rate. The functionals' values are def2-TZVPD single points by PySCF 2.15.1, in SMD water unless another continuum is named, on B3LYP-D4's structures, which a learned potential proposed, and with B3LYP-D4's vibrations. Any CCSD(T) is Psi4 1.11's DLPNO, with MP2's correction to the basis limit and ωB97M-V's solvation. The separate reactants are the cluster alone, and the etchant with its waters, each at 1 mol/L but for water, which is pure.", "Against eight measured equilibria, ωB97M-V's net reactions are 28 kJ/mol (109%) too favourable for the four in which HF replaces a borate's OH, and 6 (47%) off on average for the rest."], "members": [{"member": "[Al(OH)₃–NH₂]⁻", "ωB97M-V": -130.3, "PBE0-D3(BJ)": -133.7, "r²SCAN-D4": -135.8, "LC-ωPBE-D3(BJ)": -134.1, "CCSD(T)": -131.7, "ωB97M-V in C-PCM": -141.7}, {"member": "[Ga(OH)₃–NH₂]⁻", "ωB97M-V": -103.8, "PBE0-D3(BJ)": -106.7, "r²SCAN-D4": -109.9, "LC-ωPBE-D3(BJ)": -105.7, "CCSD(T)": -102.4, "ωB97M-V in C-PCM": -117.5}, {"member": "[In(OH)₃–NH₂]⁻", "ωB97M-V": -110.9, "PBE0-D3(BJ)": -114.8, "r²SCAN-D4": -118.5, "LC-ωPBE-D3(BJ)": -115.3, "CCSD(T)": -110.9, "ωB97M-V in C-PCM": -114.2}], "agreement": {"margin": 4.0, "all methods": {"on_each_member's_sign": {"agree": 3, "disagree": 0}, "on_each_pair's_order": {"agree": 2, "disagree": 0, "too_close_to_tell": 1}}, "PBE0-D3(BJ) against ωB97M-V": {"on_each_member's_sign": {"agree": 3, "disagree": 0}, "on_each_pair's_order": {"agree": 3, "disagree": 0}, "mean_difference": -3.4, "mean_absolute_difference_as_percent_of_the_mean_size": 3.0, "mean_absolute_difference_in_changes_between_members_as_percent_of_their_mean_size": 3.8}, "r²SCAN-D4 against ωB97M-V": {"on_each_member's_sign": {"agree": 3, "disagree": 0}, "on_each_pair's_order": {"agree": 3, "disagree": 0}, "mean_difference": -6.4, "mean_absolute_difference_as_percent_of_the_mean_size": 5.6, "mean_absolute_difference_in_changes_between_members_as_percent_of_their_mean_size": 7.9}, "LC-ωPBE-D3(BJ) against ωB97M-V": {"on_each_member's_sign": {"agree": 3, "disagree": 0}, "on_each_pair's_order": {"agree": 3, "disagree": 0}, "mean_difference": -3.37, "mean_absolute_difference_as_percent_of_the_mean_size": 2.9, "mean_absolute_difference_in_changes_between_members_as_percent_of_their_mean_size": 9.4}, "CCSD(T) against ωB97M-V": {"on_each_member's_sign": {"agree": 3, "disagree": 0}, "on_each_pair's_order": {"agree": 3, "disagree": 0}, "mean_difference": 0.0, "mean_absolute_difference_as_percent_of_the_mean_size": 0.8, "mean_absolute_difference_in_changes_between_members_as_percent_of_their_mean_size": 10.6}, "ωB97M-V in C-PCM against ωB97M-V": {"on_each_member's_sign": {"agree": 3, "disagree": 0}, "on_each_pair's_order": {"agree": 2, "disagree": 0, "too_close_to_tell": 1}, "mean_difference": -9.47, "mean_absolute_difference_as_percent_of_the_mean_size": 8.2, "mean_absolute_difference_in_changes_between_members_as_percent_of_their_mean_size": 39.2}}}]}